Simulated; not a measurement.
{"formula": "CrFe8", "space_group": "I4/mmm", "property": "magnetic ground state among collinear orders", "method": {"name": "r²SCAN", "program": "dft", "known_error": "On metals of V to Ni other than oxides and halides in our tests, it told rightly whether a magnet has a net moment or is an antiferromagnet in 82 of 96, made strong magnets' net moments 14% too large on average, and gave moments to 13 of 22 that have no magnetic order. Its competing phases and elements may have used any of our builds. Put on one zero, their energies agreed within 0.13 meV per atom in nine of ten, but about one magnetic run in fifty ended in another state."}, "notes": ["The moments are spins alone, and a site's is that within a sphere whose radius is about 0.4 of its atom's shortest bond.", "A label such as Fe1 counts that element's sites, in the structure's order.", "Moments that are too large can reverse the polarisation's sign, as they do in iron.", "r²SCAN puts the magnetic metals Cr, Fe and Co too low in energy beside many of their compounds, so one that has been made can seem unstable, most of all where that element is among its competing phases.", "In our tests r²SCAN made most magnetic metals' net moments too large, a few by over half. A weak moment can be several times too large, and even a large one may not be real."], "caution": "Some of these results are doubtful; see the notes after them.", "structure": {"cell": {"a": 8.553, "c": 2.891}, "sites": [["Cr", "2a", 0, 0, 0], ["Fe", "8h", 0.3317, 0.3317, 0], ["Fe", "8i", 0.3338, 0, 0]], "relaxed_in": "r²SCAN", "starting_structure": "a calculated one from the Alexandria database"}, "values": {"magnetic_order": "ferrimagnetic", "kind_of_order_is_decided_in_this_method": true, "net_moment_μB_per_formula_unit": 17.71, "magnetisation_T": 1.95, "site_moments_μB": {"Cr": -2.56, "Fe1": 2.7, "Fe2": 2.69}, "spin_polarisation_at_fermi_level_percent": -11, "list_of_orders": [{"order": "the ground state's order (spins opposed in none of the Fe1–Fe1 pairs at 2.45 Å, none of the Fe2–Fe2 pairs at 2.48 Å, none of the Fe1–Fe2 pairs at 2.48 Å and all of the Cr–Fe1 pairs at 2.50 Å)", "energy_meV_per_magnetic_atom": 0}, {"order": "spins opposed in half of the Fe1–Fe1 pairs at 2.45 Å, none of the Fe2–Fe2 pairs at 2.48 Å, 1/4 of the Fe1–Fe2 pairs at 2.48 Å and 3/4 of the Cr–Fe1 pairs at 2.50 Å", "energy_meV_per_magnetic_atom": 141}, {"order": "spins opposed in half of the Fe1–Fe1 pairs at 2.45 Å, half of the Fe2–Fe2 pairs at 2.48 Å, none of the Fe1–Fe2 pairs at 2.48 Å and all of the Cr–Fe1 pairs at 2.50 Å", "energy_meV_per_magnetic_atom": 144}, {"order": "spins opposed in all of the Fe1–Fe1 pairs at 2.45 Å, all of the Fe2–Fe2 pairs at 2.48 Å, none of the Fe1–Fe2 pairs at 2.48 Å and all of the Cr–Fe1 pairs at 2.50 Å", "energy_meV_per_magnetic_atom": 248}]}, "ground_state": {"method": "r²SCAN", "program": "dft", "energy_above_hull_meV_per_atom": 20}, "notes_on_the_results": {"notes": ["By their coarse meshes of k-points, the list's energies can be several meV off.", "The polarisation is averaged over about 0.1 eV, and is negative since it favours the minority spin.", "Spins are parallel out to 2.48 Å, and opposed in all of the Cr–Fe1 pairs at 2.50 Å and in none of the Fe1–Fe2 pairs at 2.84 Å.", "This is the lowest state found from 55 collinear starts. The list's distances and energies, per Cr or Fe atom, are from rougher runs with fewer k-points, on the structure relaxed from parallel spins. Some spins of a parallel start turned over by themselves, so there is no relaxed parallel state to compare with. The list leaves out further states, from +162 up."]}}